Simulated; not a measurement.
{"formula": "TlSc(SO4)2", "space_group": "P-3m1", "property": "phonon spectrum", "method": {"name": "harmonic phonons by finite displacements in r²SCAN", "program": "Our DFT code for the forces and phonopy 4.13 for the interpolation, with our own scripts for the force constants and sums", "known_error": "In our tests of r²SCAN, 11 of 136 crystals with a measured structure had an imaginary mode, and in 7 crystals whose lowest mode was at 20i to 73i cm⁻¹, VASP's lay within 9 cm⁻¹ of it."}, "notes": ["The force constants are from frozen waves at 4 distinct wavevectors, on a superlattice that is at least 10 Å across.", "The LO–TO splitting is from Born charges and ε∞ found by perturbation theory in our DFT code with r²SCAN.", "The zone's boundary is listed only where a wave doubles the cell.", "The dispersion's lines are in the reciprocal axes of the conventional cell, and run from Γ up to the wave that doubles the primitive cell. A point with * is interpolated, which is least sure for the lowest branches, and can make a real mode imaginary. At ζ = 0 the longitudinal modes have their shift for that direction.", "A negative frequency is an imaginary one.", "The vibrations are calculated without spin–orbit coupling, which can shift them with such heavy atoms.", "The remaining notes are on the crystal's structure and ground state.", "The gap in r²SCAN is typically 20 to 30% too narrow, by our tests."], "caution": "Some of these results are doubtful; see the notes after them.", "values": {"has_imaginary_modes": true, "most_imaginary_frequency_cm-1": -83, "most_imaginary_at": "A", "highest_frequency_cm-1": 1283, "optical_frequencies_at_gamma_cm-1": [-83, -46, -46, 31, 31, 62, 89, 125, 125, 170, 170, 214, 269, 269, 359, 411, 411, 435, 435, 570, 593, 625, 625, 637, 637, 1045, 1045, 1052, 1052, 1063, 1077, 1201, 1282], "frequencies_at_zone_boundary_cm-1": {"A": [-83, -57, -57, 23, 23, 40, 40, 53, 61, 89, 137, 137, 158, 158, 215, 271, 271, 414, 414, 420, 433, 433, 587, 593, 624, 624, 638, 638, 1045, 1045, 1052, 1052, 1075, 1077, 1275, 1283], "M": [-65, 16, 23, 39, 43, 53, 99, 114, 145, 149, 154, 158, 166, 183, 219, 267, 274, 345, 406, 424, 424, 433, 574, 583, 623, 638, 639, 644, 1046, 1057, 1058, 1059, 1077, 1205, 1216, 1244], "L": [-62, 26, 40, 46, 48, 49, 97, 117, 146, 146, 151, 162, 164, 182, 212, 267, 276, 345, 404, 426, 427, 433, 573, 583, 622, 634, 640, 650, 1046, 1057, 1058, 1059, 1084, 1193, 1216, 1241]}, "dispersion_cm-1": {"(ζ, 0, 0)": {"ζ = 0": [-83, -46, -46, 0, 0, 0, 31, 42, 62, 89, 125, 125, 170, 170, 214, 269, 359, 379, 411, 413, 435, 435, 570, 593, 625, 625, 637, 638, 1045, 1045, 1052, 1063, 1077, 1198, 1201, 1282], "ζ = 1/4*": [-71, 22, 27, 35, 43, 46, 63, 74, 115, 122, 141, 145, 167, 176, 202, 271, 315, 363, 409, 420, 430, 433, 570, 588, 619, 633, 642, 644, 1044, 1056, 1060, 1061, 1069, 1203, 1209, 1263], "ζ = 1/2": [-65, 16, 23, 39, 43, 53, 99, 114, 145, 149, 154, 158, 166, 183, 219, 267, 274, 345, 406, 424, 424, 433, 574, 583, 623, 638, 639, 644, 1046, 1057, 1058, 1059, 1077, 1205, 1216, 1244]}, "(ζ, ζ, 0)": {"ζ = 0": [-83, -46, -46, 0, 0, 0, 31, 42, 62, 89, 125, 125, 170, 170, 214, 269, 359, 379, 411, 413, 435, 435, 570, 593, 625, 625, 637, 638, 1045, 1045, 1052, 1063, 1077, 1198, 1201, 1282], "ζ = 1/3*": [-33, 31, 31, 41, 72, 72, 118, 132, 132, 153, 160, 160, 172, 172, 202, 276, 305, 305, 406, 422, 422, 434, 576, 576, 622, 630, 648, 648, 1050, 1050, 1065, 1074, 1074, 1211, 1211, 1228], "ζ = 1/2": [-65, 16, 23, 39, 43, 53, 99, 114, 145, 149, 154, 158, 166, 183, 219, 267, 274, 345, 406, 424, 424, 433, 574, 583, 623, 638, 639, 644, 1046, 1057, 1058, 1059, 1077, 1205, 1216, 1244]}, "(0, 0, ζ)": {"ζ = 0": [-83, -46, -46, 0, 0, 0, 31, 31, 85, 89, 125, 125, 170, 170, 214, 269, 269, 411, 411, 419, 435, 435, 587, 593, 625, 625, 637, 637, 1045, 1045, 1052, 1052, 1074, 1077, 1275, 1282], "ζ = 1/4*": [-83, -52, -52, 18, 18, 29, 36, 36, 78, 89, 130, 130, 165, 165, 215, 270, 270, 413, 413, 419, 434, 434, 587, 593, 624, 624, 637, 637, 1045, 1045, 1052, 1052, 1075, 1077, 1275, 1282], "ζ = 1/2": [-83, -57, -57, 23, 23, 40, 40, 53, 61, 89, 137, 137, 158, 158, 215, 271, 271, 414, 414, 420, 433, 433, 587, 593, 624, 624, 638, 638, 1045, 1045, 1052, 1052, 1075, 1077, 1275, 1283]}}, "density_of_states": {"bin_width_cm-1": 100, "percent_of_modes": [17, 19, 7, 4, 11, 6, 11, 0, 0, 0, 14, 2, 6], "percent_imaginary": 3.4}, "mean_frequency_cm-1": null, "zero_point_energy_meV_per_atom": null, "vibrational_entropy_J_per_K_mol_atoms": null, "isochoric_heat_capacity_J_per_K_mol_atoms": null}, "structure": {"cell": {"a": 5.263, "c": 7.964}, "sites": [["Tl", "1a", 0, 0, 0], ["Sc", "1b", 0, 0, 0.5], ["S", "2d", "1/3", "2/3", 0.2775], ["O", "2d", "1/3", "2/3", 0.0957], ["O", "6i", 0.1811, 0.8189, 0.3431]], "relaxed_in": "r²SCAN", "starting_structure": "a calculated one from the Materials Cloud three-dimensional crystals database, as copied in the data set Massive Atomic Diversity"}, "ground_state": {"method": "r²SCAN", "program": "our DFT code", "energy_above_hull_meV_per_atom": 9, "magnetic_order": "none"}, "notes_on_the_results": {"notes": ["There are imaginary modes at 4 of the 4 wavevectors that were calculated. The lowest calculated mode is 83i cm⁻¹ at A. It has 100% of its kinetic energy on O, and moves the atoms mostly perpendicular to c. O moves furthest. So the crystal would distort at 0 K, unless zero-point motion prevents it. Heat can make such a structure stable, which harmonic phonons can't show.", "The optical frequencies at Γ are without the shift of the longitudinal modes, which takes none above the highest.", "The sums over the modes don't count as values, since they need every mode to be real. With every imaginary mode, which is 3.4% of all, taken as a real one of the same size, the sums over the zone give a mean frequency of 466 cm⁻¹, a zero-point energy of 86.7 meV per atom, and at 298 K an entropy of 24.0 and a heat capacity of 16.7 J/(K·mol of atoms). The lowest gap in the spectrum runs from 219 to 267 cm⁻¹.", "The remaining notes are on the crystal's structure and ground state.", "The crystal lies 9 meV per atom above another structure of this formula, one built by analogy with a form of TlScSe₂O₈, in space group C2/m."]}, "run_times": {"this_property": ["Our DFT code, r²SCAN single point, 13 runs (12 atoms, 72 k-points): 9 to 20 s each on 4 vCPUs (AMD EPYC), summing to 3.8 min.", "Our DFT code, r²SCAN single point, 29 runs (24 atoms, 36 k-points): 7 to 14 s each on 16 vCPUs (AMD EPYC), summing to 5.1 min.", "Our DFT code, r²SCAN DFPT permittivity and Born charges with their ground state (12 atoms, 75 k-points, further k-points of its own for the field's response): 11 s on 16 vCPUs (AMD EPYC).", "phonopy, phonon spectrum and thermal properties from given force constants (12 atoms): 9 s on 4 vCPUs (Intel Xeon).", "phonopy, phonon density of states from given force constants (12 atoms): 4 s on 4 vCPUs (Intel Xeon).", "phonopy, phonon dispersion from given force constants (12 atoms): 2 s on 4 vCPUs (Intel Xeon).", "Together these used 1.7 vCPU-hours."]}}